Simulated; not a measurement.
{"material": "CuGa₂ with Au on 1 of 7 Cu sites and Sb on 1 of 14 Ga sites", "family": "alloyed compounds of solder joints and wire bonds", "design": {"compound": "CuGa2", "pad_additive": "Au", "pad_percent": 10, "solder_additive": "Sb", "solder_percent": 10}, "formula": "Cu6AuGa13Sb", "started_from": "a measured structure of the plain compound (Zeitschrift für Metallkunde 63, 52, 1972; Crystallography Open Database 1524302)", "space_group_of_that_start": "P4/mmm", "method": "r²SCAN, at 0 K, with the cell and atoms relaxed and without spin–orbit coupling", "check_against_measurements": {"summary": "For plain compounds the change of volume passed its check against diffraction, where differences between two missed by 1.6 percentage points (root mean square, 106 crystals), or 2.1 for those of Fe and Co (19). So did an additive's effect on it in alloys without Fe or Co, missing by 0.8 in 10 series. The heat was compared with calorimetry on 52 crystals, and on 11 additions, whose effects it missed by 3.7 kJ for each mole of atoms, against a bar of 2.5, and the energy above rivals is unchecked.", "properties": {"change of volume": {"bar": "missed, with an error in an additive's effect of 1.01 percentage points in alloys with Fe or Co, the only ones that missed, against a bar of 1 and 1.7 for predicting no change", "least_change_taken_as_resolved": "2.2 percentage points"}, "heat of reaction": {"bar": "missed, with an error in a change of 11 kJ for each mole of atoms, against a bar of 8 and 27 for predicting no change", "least_change_taken_as_resolved": "11.1 kJ/mol of atoms"}}}, "warnings": "The compound is in the lowest of the ordered structures that were tried, which isn't always the one that is known, and it may form only when hot or under pressure. Most measured compounds of Cu, Ni, Fe and Co give out more heat than is calculated, so a positive heat needn't mean that one doesn't form. The rivals are the elements and a list of binary compounds, calculated in the same way, with no solid solutions or ternary compounds. Phonons aren't tested.", "volume_change_on_forming_from_the_solid_elements_percent": -7.22, "heat_of_formation_kJ_per_mole_of_atoms": -3.95, "energy_above_its_rivals_kJ_per_mole_of_atoms": 7.42, "rivals_lowest_mixture_by_shares_of_the_atoms": {"AuGa2": 0.143, "Cu9Ga4": 0.088, "CuGa2": 0.673, "GaSb": 0.095}, "largest_move_of_an_atom_on_relaxing_angstrom": 0.34, "largest_strain_of_the_cells_shape_percent": 2.0, "passes_the_test_of_stability": false, "test_of_stability": "On relaxing, no atom moves by over 0.6 Å and the cell's shape strains by at most 12%. The crystal also lies at most 5 kJ for each mole of atoms above its rivals, or, if the compound without additives already lies above its own rivals, at most 5 kJ more than that.", "volume_cubic_angstrom_per_atom": 16.225, "density_g_per_cm3": 7.829, "structure_before_relaxing": {"cell_angstrom": [[6.4082, 0.0, 0.0], [1.2816, 7.053, 0.0], [2.5633, 2.1624, 7.5211]], "symbols": ["Au", "Ga", "Ga", "Cu", "Ga", "Ga", "Cu", "Ga", "Ga", "Cu", "Ga", "Ga", "Cu", "Ga", "Ga", "Cu", "Sb", "Ga", "Cu", "Ga", "Ga"], "fractional_positions": [[0.0, 0.0, 0.0], [0.79857, 0.90286, 0.80214], [0.91571, 0.66857, 0.62643], [0.85714, 0.28571, 0.71429], [0.65571, 0.18857, 0.51643], [0.77286, 0.95429, 0.34071], [0.71429, 0.57143, 0.42857], [0.51286, 0.47429, 0.23071], [0.63, 0.24, 0.055], [0.57143, 0.85714, 0.14286], [0.37, 0.76, 0.945], [0.48714, 0.52571, 0.76929], [0.42857, 0.14286, 0.85714], [0.22714, 0.04571, 0.65929], [0.34429, 0.81143, 0.48357], [0.28571, 0.42857, 0.57143], [0.08429, 0.33143, 0.37357], [0.20143, 0.09714, 0.19786], [0.14286, 0.71429, 0.28571], [0.94143, 0.61714, 0.08786], [0.05857, 0.38286, 0.91214]]}, "structure_after_relaxing": {"cell_angstrom": [[6.4913, -0.0098, -0.0049], [1.2873, 6.9821, -0.0914], [2.5874, 2.0412, 7.4874]], "symbols": ["Au", "Ga", "Ga", "Cu", "Ga", "Ga", "Cu", "Ga", "Ga", "Cu", "Ga", "Ga", "Cu", "Ga", "Ga", "Cu", "Sb", "Ga", "Cu", "Ga", "Ga"], "fractional_positions": [[-0.00886, 0.00577, 0.0016], [0.77226, 0.91951, 0.80181], [0.91927, 0.66306, 0.62398], [0.83201, 0.29451, 0.71786], [0.63805, 0.19293, 0.51934], [0.77806, 0.93236, 0.35211], [0.69945, 0.57363, 0.43632], [0.53055, 0.47833, 0.23212], [0.61506, 0.23654, 0.04595], [0.58479, 0.83895, 0.15865], [0.38351, 0.76424, 0.9599], [0.48366, 0.52888, 0.76608], [0.42423, 0.16337, 0.84005], [0.22862, 0.04805, 0.66672], [0.34515, 0.80441, 0.48168], [0.29718, 0.43499, 0.569], [0.07884, 0.33037, 0.37827], [0.24001, 0.06675, 0.17734], [0.15579, 0.70983, 0.29264], [0.94077, 0.62137, 0.08893], [0.06157, 0.3922, 0.88964]]}, "additives_sites": "One ordered arrangement, the lowest that the learned potential PET-MAD found on relaxing candidates. It also gave the starting volume.", "run_times": ["search of arrangements with the learned potential PET-MAD (21 atoms): 39 s on 16 vCPUs (AMD EPYC).", "r²SCAN relaxation of the cell, 2 runs (21 atoms): 488 to 723 s each on 16 vCPUs (AMD EPYC).", "r²SCAN bands in the DFT code (21 atoms): 187 s on 16 vCPUs (AMD EPYC)."]}